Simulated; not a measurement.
{"formula": "ZrIrGa5", "space_group": "P4/mmm", "property": "relaxed structure and formation energy", "method": {"name": "r²SCAN", "program": "dft", "known_error": "On alloys and other crystals with few anions or none in our tests, it missed measured formation enthalpies by 0.05 eV per atom and volumes by 1.5% on average. Its competing phases and elements may have used any of our builds. Put on one zero, their energies agreed within 0.13 meV per atom in nine of ten, but about one magnetic run in fifty ended in another state."}, "notes": ["A learned potential took the relaxation's first steps, and DFT finished it. No distortion of lower symmetry was looked for, except any that an order of spins or orbitals brings, so the crystal may be unstable against one.", "The values with spin–orbit coupling rest on a further run, with no atom moved. All the others leave it out.", "The hull is built from a list of measured and predicted phases of these elements, in the same method. Most of those were relaxed by a learned potential and then loosely by DFT, which in a few left the potential's cell as it was.", "In our tests the cohesive energies of 22 transition metals missed by 0.4 eV per atom on average, and a compound carries its elements' errors in proportion.", "The states at the Fermi level are averaged over about 0.1 eV.", "A label such as Ga1 counts that element's sites, in the structure's order.", "The formation energy is relative to ω-Zr (lower in r²SCAN than its usual form), fcc Ir and α-Ga.", "Our list of phases has no other structure of this formula, so none was compared."], "values": {"formation_energy_eV_per_atom": -0.515, "energy_above_hull_meV_per_atom": 5, "cohesive_energy_eV_per_atom": 4.37, "band_gap_eV": 0.0, "states_at_fermi_level_per_eV_per_atom": 0.34, "unenhanced_sommerfeld_coefficient_mJ_per_K2_per_mol_of_atoms": 0.81, "density_g_per_cm3": 8.82, "volume_Å3_per_atom": 17.01, "magnetic_order": "none", "formation_energy_with_spin_orbit_eV_per_atom": -0.51, "band_gap_with_spin_orbit_eV": 0.0, "states_at_fermi_level_with_spin_orbit_per_eV_per_atom": 0.35, "dimensions_of_bonding": 3, "is_polar": false, "nearest_neighbours_Å": {"Ir–Ga": 2.52, "Ga–Ga": 2.75, "Zr–Ga": 2.89}, "neighbours": {"Zr": "12 Ga (8 at 2.89 and 4 at 2.98 Å) and 2 Ir at 3.34 Å", "Ir": "8 Ga at 2.52 Å and 2 Zr at 3.34 Å", "Ga1": "8 Ga at 2.89 Å and 4 Zr at 2.98 Å [cuboctahedron]", "Ga2": "2 Ir at 2.52 Å, 7 Ga (1 at 2.75, 2 at 2.89 and 4 at 2.98 Å) and 2 Zr at 2.89 Å"}, "lowest_mixture_of_other_formulas": [{"formula": "ZrGa3", "space_group": "I4/mmm", "share_of_atoms": 0.495, "formation_energy_eV_per_atom": -0.521, "structure_is_from": "the Materials Project"}, {"formula": "Ir4Ga9", "space_group": "I4_1/acd", "share_of_atoms": 0.371, "formation_energy_eV_per_atom": -0.486, "structure_is_by_analogy": true}, {"formula": "Zr2Ir3Ga9", "space_group": "Cmcm", "share_of_atoms": 0.133, "formation_energy_eV_per_atom": -0.618, "structure_is_by_analogy": true}], "energy_above_that_mixture_meV_per_atom": 5}, "structure": {"cell": {"a": 4.221, "c": 6.682}, "sites": [["Zr", "1a", 0, 0, 0], ["Ir", "1b", 0, 0, 0.5], ["Ga", "1c", 0.5, 0.5, 0], ["Ga", "4i", 0, 0.5, 0.2946]], "relaxed_in": "r²SCAN", "before_relaxation": {"source": "a calculated one from the Alexandria database", "space_group": "P4/mmm", "cell": {"a": 4.269, "c": 6.73}, "sites": [["Zr", "1a", 0, 0, 0], ["Ir", "1b", 0, 0, 0.5], ["Ga", "1c", 0.5, 0.5, 0], ["Ga", "4i", 0, 0.5, 0.2932]]}}, "notes_on_the_results": {"notes": ["The relaxed crystal is itself among the listed phases, one built by analogy with a form of ZrCoGa₅.", "No lower state came from starting with parallel or opposed spins."]}, "run_times": {"relaxation_and_ground_state": ["The learned potential PET-MAD, first guess at the structure, which DFT may not use (7 atoms): 12 s on 4 vCPUs (AMD EPYC).", "r²SCAN single point, 10 runs: from 9 s (7 atoms, 72 k-points, spin-polarised) to 39 s (14 atoms, 147 k-points, spin-polarised, light settings) on 4 vCPUs, summing to 3.3 min.", "r²SCAN relaxation (7 atoms, 384 k-points, 5 steps): 16 s on 4 vCPUs (Intel Xeon).", "r²SCAN relaxation (7 atoms, 720 k-points, 4 steps): 8 s on 16 vCPUs (AMD EPYC).", "r²SCAN single point with band energies (7 atoms, 384 k-points, bands at 186 k-points): 15 s on 4 vCPUs (Intel Xeon).", "r²SCAN single point with density of states (7 atoms, 245 k-points, 1,960-point k-mesh for the density of states): 18 s on 4 vCPUs (Intel Xeon).", "r²SCAN+SOC single point with density of states (7 atoms, 245 k-points, 1,960-point k-mesh for the density of states): 15 s on 16 vCPUs (AMD EPYC).", "Together these used 23 vCPU-minutes."]}}